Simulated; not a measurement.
{"formula": "Bi3InS6", "space_group": "P2_1/m", "property": "Bader charges", "method": {"name": "r²SCAN+rVV10, with Bader's analysis of the density", "program": "our DFT code", "known_error": "In our tests on over 100 crystals, our DFT code's and VASP's mean charges of an element differed by 0.01 e in the median, and by about 0.3 e at most, in perchlorates, where our DFT code's match a calculation with all the electrons."}, "notes": ["Sites are numbered by element in the order of the structure's list, and are given only where an element's atoms differ by 0.05 e or more.", "A Bader charge is not an oxidation state: in a salt it's usually smaller, and in an alloy it also counts how the atoms share the space.", "Our own script averages the atoms' charges, and gives any maximum of the density on a bond between two like atoms of a non-metal or metalloid to those atoms.", "The values leave out spin–orbit coupling.", "The remaining notes are on the crystal's structure and ground state.", "Without spin–orbit coupling, the gap in r²SCAN+rVV10 of a compound of Pb, Bi or Po can be far wider than the real one, as it is in PbTe and Bi₂Te₃.", "With spin–orbit coupling a gap in r²SCAN+rVV10 is usually too narrow, so it needn't be nearer the real one than the gap without."], "caution": "The crystal's structure or ground state is in some doubt; see the notes after the results.", "structure": {"cell": {"a": 9.125, "b": 3.938, "c": 13.692, "beta": 87.48}, "sites": [["Bi", "2e", -0.0026, 0.25, 0.1544], ["Bi", "2e", 0.4789, 0.25, 0.7119], ["Bi", "2e", 0.818, 0.25, 0.4685], ["In", "2e", 0.6648, 0.25, 0.9588], ["S", "2e", 0.0901, 0.25, 0.4067], ["S", "2e", 0.157, 0.25, 0.9815], ["S", "2e", 0.1956, 0.25, 0.6901], ["S", "2e", 0.4996, 0.25, 0.1108], ["S", "2e", 0.4651, 0.25, 0.4093], ["S", "2e", 0.8196, 0.25, 0.7988]], "relaxed_in": "r²SCAN+rVV10", "starting_structure": "a calculated one from the Alexandria database"}, "values": {"mean_charges_e": {"Bi": 1.33, "In": 1.42, "S": -0.9}, "charges_of_unlike_sites_e": {"Bi1": 1.38, "Bi2": 1.27, "Bi3": 1.35, "S1": -0.83, "S2": -0.98, "S3": -0.93, "S4": -1.0, "S5": -0.85, "S6": -0.84}, "mean_basin_volumes_Å3": {"Bi": 23.2, "In": 15.1, "S": 26.8}}, "ground_state": {"method": "r²SCAN+rVV10", "program": "our DFT code", "energy_above_hull_meV_per_atom": 29, "magnetic_order": "none"}, "notes_on_the_results": {"notes": ["The remaining notes are on the crystal's structure and ground state.", "The crystal's relaxation moved far from the starting structure."]}, "run_times": {"this_property": ["Our DFT code, r²SCAN+rVV10 single point with Bader charges (20 atoms, 72 k-points): 20 s on 16 vCPUs (AMD EPYC)."]}}